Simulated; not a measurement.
{"material": "amorphous Ta₀.₉Al₀.₁O₂.₄ on 4H-SiC", "family": "amorphous insulators on GaN and silicon carbide", "design": {"channel": "4H-SiC", "host": "Ta", "guest": "Al", "share": 0.1, "nitrogen": 0}, "what": "band alignment of amorphous Ta₀.₉Al₀.₁O₂.₄ on 4H-SiC(0001)", "method": "The line-up is the mean of 10 stacks in r²SCAN, and the insulator's edges are the median of 6 vibrating cells in dielectric-dependent PBE0. All were quenched with the learned potential PET-MAD. The channel's edges are HSE06's, with spin–orbit coupling. The code is our DFT code, but for the channel's lattice and spin–orbit shift and the permittivity, which are VASP's. The interfaces are abrupt, with no interlayer. A stack has a gap if r²SCAN gives it over 0.3 eV at its one k-point. The others are averaged in, and the barriers are unsound if they are the majority. The optical permittivity is from r²SCAN in VASP.", "check_against_measurements": {"summary": "Barriers for holes were compared with 18 photoemission values from three groups, mostly of simple oxides on GaN. A change of insulator within one group's values was 0.63 eV off, against 1.03 eV for predicting no change, but among the metal oxides alone it was hardly better than predicting no change. Barriers for electrons failed the same check (1.6 eV off, no better than no change), and oxynitrides, the interface's own dipole and the other properties are unchecked.", "properties": {"barrier for holes": {"bar": "missed, with an error in a change of 0.63 eV, where 0.5 was allowed and predicting no change gives 1.03", "least_change_taken_as_resolved": "0.65 eV"}}, "failed": {"barrier for electrons": "an error in a change of 1.63 eV, against a bar of 0.50 and 1.60 for predicting no change"}}, "caveats": ["The hybrid's gaps of these glasses can miss those of real films by about 2 eV either way. Silica's is 9.9 eV against a measured 8.9 (Afanas'ev and Stesmans, 2000), and MgO's barriers on GaN are 2.3 eV for holes and 0.1 for electrons, against a measured 1.2 and 2.8 (Supardan and colleagues, 2019)."], "caution": "Some of these results are doubtful; see the notes after them.", "percent_of_stacks_with_a_gap": 100.0, "channel_gap_ev": 3.137, "values": {"electron_barrier_ev": 0.238, "hole_barrier_ev": 2.372, "insulator_gap_ev": 5.747, "density_g_cm3": 6.533, "optical_permittivity": 3.785}, "standard_errors_of_sampling": {"electron_barrier_ev": 0.113, "hole_barrier_ev": 0.117, "insulator_gap_ev": 0.072, "density_g_cm3": 0.04, "optical_permittivity": 0.044}, "definitions": "The barrier for holes is the channel's valence edge less the insulator's, and that for electrons is the insulator's conduction edge less the channel's. By our own rule, the glass's valence edge passes over one filled level for every 20 anions, which in oxides usually puts it 0.2 to 0.7 eV under the highest, and with nitrogen can put it further. Its conduction edge passes over up to as many empty levels that are spread over fewer than ten atoms.", "notes_on_the_results": {"known_limit": "Against 12 measured cases on GaN and SiC, ten of this method's conduction edges were within about 0.8 eV, as often high as low. MgO's was about 3 eV too low, and that of an oxide of Al and Ti 1.5 eV too high. So a change in the barrier for electrons between insulators was no better than predicting none. "}, "run_times": ["r²SCAN and HSE06 on the channel's crystal in our DFT code (8 atoms): 8 s on 16 vCPUs (Intel Xeon).", "melt, quench and vibrations of the glass with PET-MAD, 6 runs (102 atoms): 797 to 1,451 s each on 4 vCPUs (AMD EPYC, Intel Xeon).", "r²SCAN relaxation of the glass in our DFT code, 6 runs (102 atoms): 92 to 294 s each on 16 vCPUs (AMD EPYC).", "levels of the glass in our DFT code, once with HSE06 and twice with dielectric-dependent PBE0, 6 runs (102 atoms): 207 to 438 s each on 16 vCPUs (AMD EPYC, Intel Xeon).", "melt and quench of the insulator on the channel with PET-MAD, 10 runs (275 atoms): 552 to 1,570 s each on 16 vCPUs (AMD EPYC, Intel Xeon).", "r²SCAN relaxation of the stack in our DFT code, 10 runs (371 atoms): 209 to 370 s each on 16 vCPUs (AMD EPYC, Intel Xeon)."]}